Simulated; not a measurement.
{"formula": "Na6H5F", "space_group": "C2/m", "property": "band gap", "method": {"name": "HSE06, without phonons or spin–orbit coupling, but for the values that name the coupling", "program": "dft"}, "notes": ["HSE06's band edges were sought on its k-mesh, at points where the ground state's bands lie at or near their edges, and where its own levels pointed to a narrower gap. So a place that symmetry doesn't fix is usually taken from those bands, and is only rough.", "Coordinates of k are in the reciprocal axes of the conventional cell."], "structure": {"cell": {"a": 5.822, "b": 10.082, "c": 5.822, "beta": 109.52}, "sites": [["Na", "4i", 0.2544, 0, 0.7454], ["Na", "8j", 0.2467, 0.336, 0.7485], ["H", "2a", 0, 0, 0], ["H", "4g", 0, 0.3338, 0], ["H", "4h", 0, 0.1668, 0.5], ["F", "2d", 0, 0.5, 0.5]], "relaxed_in": "r²SCAN", "starting_structure": "a calculated one from the Alexandria database"}, "values": {"band_gap_eV": 5.23, "gap_type": "indirect", "valence_top_at": "near k = (0.31, 0, 0.31)", "conduction_bottom_at": "near k = (0.65, 0, −0.52)", "least_direct_gap_eV": 5.5, "least_direct_gap_at": "near k = (0, 0.85, 0)", "band_gap_with_spin_orbit_eV": 5.23}, "ground_state": {"method": "r²SCAN", "program": "dft", "energy_above_hull_meV_per_atom": 4, "band_gap_eV": 4.7, "magnetic_order": "none"}, "notes_on_the_results": {"notes": ["Spin–orbit coupling doesn't change the gap in r²SCAN on this structure, and so is taken not to change HSE06's."], "on_the_method": {"known_error": "In our tests on ten ionic halides to which it gave 4 to 6 eV, HSE06 was 1.1 to 2.6 eV narrower than the measured band gap."}}, "run_times": {"this_property": ["HSE06 single point with band energies (12 atoms, 36 k-points, bands at 9 k-points): 8 s on 16 vCPUs (AMD EPYC).", "r²SCAN+SOC single point with band energies (12 atoms, 63 k-points, with a search for the band edges over many further k-points): 10 s on 16 vCPUs (Intel Xeon).", "Together these used 4.8 vCPU-minutes.", "Of these, the runs added for a study of the band edges with spin–orbit coupling (methods run: r²SCAN+SOC) used 2.7 vCPU-minutes.", "A calculation may also rest on runs that weren't added for it."]}}